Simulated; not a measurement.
{"fragment": "Ti(CH3)2", "formula": "TiC2H6", "face": "C54-TiSi₂(131)", "about": "Part of a network of reactions for the thermal atomic layer deposition of TiSi2 on itself. The slab was cut from the crystal at rev-vdW-DF2's lattice (a = 4.805, b = 8.267, c = 8.541 Å), and is 7.5 Å thick, with its lowest 50% of atoms held and Si and Ti outermost. In rev-vdW-DF2 its surface energy is 10% above that of the lowest face that was tried, (111), at chemical potentials midway between those of the film's equilibria with its two neighbouring solids. In rev-vdW-DF2's tests of this slab with Cl, CO and an adatom, a finer k-mesh than the energies' moved an energy of adsorption by up to 0.01 eV (0.8%), a wider cell (where the site was the same) by 0.008 eV (0.5%), and more held layers by 0.01 eV (0.7%), where the percentages are of those energies' mean size. By rev-vdW-DF2's static energies this ending would take up more Si even at the film's Si-poor limit, so a lone fragment here binds to a face that would probably be partly covered. The film is taken to be this form of the crystal, though it may grow in another, or be amorphous.", "method": "Plane-wave PAW DFT. rev-vdW-DF2 made the structures and vibrations, from starts that learned potentials proposed, and r²SCAN+rVV10, optB88-vdW and RPBE are single points on those structures. optB88-vdW is close kin to rev-vdW-DF2, so their agreement shows little, and RPBE has no dispersion, so it binds large fragments too weakly. A star marks what is adsorbed. Each fragment is alone in its cell on a clean face, where a film that grows is crowded and rough. Energies are electronic, with no zero-point energy unless they say so. The slab is Ti24Si48, with its lowest 36 atoms held, in a cell of 1.11 nm² by 22.5 Å, with a dipole correction. Its k-mesh is 2×2 shifted for structures and 3×3 shifted for energies, which are extrapolated from a Gaussian smearing of 0.2 eV. Each energy had a search for lower electronic states. rev-vdW-DF2's also tested for a magnet, and the other methods have spin only where it found one. Free molecules and solids were relaxed in rev-vdW-DF2 too, in cells and meshes of their own, and each method has one cutoff for them and the slab. Atoms count as bonded within 1.22 times the sum of their covalent radii plus 0.1 Å, and hollows of different stacking aren't told apart. Wavenumbers are with the slab held still, so by the reduced mass the stretch of a bond to one of its atoms is too low, by up to about half where that atom is much the lighter.", "search": "The learned potential PET-MAD relaxed 112 starts, which were made by docking it at random sites. It then tried 64 changes to the lowest. Another learned potential relaxed 144 more starts. DFT relaxed 2 of the proposed structures.", "known_errors": ["Against 9 binding energies of H, O and small molecules on Ru, Rh and Ir, derived from measurements, the mean absolute error was 0.33 eV (29% of the mean size) in rev-vdW-DF2, 0.49 (43%) in r²SCAN+rVV10, 0.33 (29%) in optB88-vdW and 0.29 (25%) in RPBE. In rev-vdW-DF2, all of them were too strong. RPBE's error is mostly that of NH₃ and two alkanes, which it binds too weakly or not at all. In rev-vdW-DF2, 7 differences between them of over 0.2 eV (0.61 on average) were 25% off, and 100% had the right sign. So rev-vdW-DF2 missed our pass mark (0.2 eV and 25%, with differences under 50% off and 85% right in sign). Trends between faces are barely tested. No measured case had a halogen, a precursor or a large ligand, or was on Mo or a compound.", "In all 26 whole reactions that were checked against tabulated enthalpies (of metal halides, carbonyls and RuO₄), all four methods put the way from the gaseous precursor to the film too far uphill, by a mean 1.6 to 1.9 eV a molecule (47% to 57% of the mean size). Their spread doesn't show this error, and how it's shared among the steps is unknown.", "A random 75 early fragments were searched again, about three times as hard and from another seed. In rev-vdW-DF2 that found a state over 0.1 eV lower (3% of a mean formation energy) in 6 of them, by at most 0.8 eV. The larger ones among them had had about 50 to 65 starts on PET-MAD, where later ones have 112."], "first_starts_that_became_something_else_on_PET-MAD": {"Ti(CH3)* + CH3*": 5}, "formation_energy_eV": {"reaction": "Ti(solid) + 2 CH4(g) → Ti(CH3)2* + H2(g)", "rev-vdW-DF2": -0.79, "r²SCAN+rVV10": -0.96, "optB88-vdW": -0.85, "RPBE": 0.03, "range": "0.99 eV, 151% of their mean size (0.17 eV without RPBE)", "signs": "too near zero to tell"}, "in_rev-vdW-DF2": {"bonded": "Ti to 3 Si and 2 Ti; C to 1 Ti (×2)", "bonds_to_the_slab_Å": {"Ti1–Si(s)": [2.48, 2.55, 2.72], "Ti1–Ti(s)": [2.85, 2.89], "C2–Ti(s)": [2.31], "C6–Ti(s)": [2.3]}, "own_bonds_Å": {"Ti1–C2": 2.17, "C2–H3": 1.11, "C2–H4": 1.11, "C2–H5": 1.11, "Ti1–C6": 2.2, "C6–H7": 1.12, "C6–H8": 1.1, "C6–H9": 1.12}, "bader_charge_e": 0.18, "bader_charges_e": {"Ti1": 1.34, "C2": -0.58, "H3": 0.01, "H4": -0.0, "H5": -0.01, "C6": -0.57, "H7": -0.01, "H8": 0.02, "H9": -0.02}, "work_function_eV": {"clean": 4.38, "with_it": 3.86}, "d_band_centre_of_the_bonded_atoms_when_clean_eV": 0.95, "largest_move_of_a_slab_atom_Å": 0.14, "wavenumbers_cm-1": "109 119 146 172 190 212 224 273 296 361 390 502 508 531 546 1161 1185 1328 1335 1364 1369 2775 2812 2821 2874 2892 2957", "poses_and_their_eV_above_it_on_the_structures_mesh": [["Ti to 3 Si and 2 Ti; C to 1 Ti (×2)", 0.0], ["Ti to 2 Si and 3 Ti; C to 1 Ti (×2)", 0.37]], "structure_Å": "Ti1 0.00 0.00 1.42; C2 -1.12 -1.65 2.29; H3 -1.73 -2.58 2.25; H4 -1.77 -0.92 2.83; H5 -0.26 -1.91 2.93; C6 1.86 0.78 2.29; H7 2.67 1.54 2.17; H8 2.31 -0.05 2.86; H9 1.14 1.31 2.96; Si(s) 0.85 -1.01 -0.68; Si(s) -1.89 0.26 -0.51; Si(s) -0.29 2.15 0.08; Ti(s) 2.30 0.97 0.05; Ti(s) -1.32 -2.17 0.04"}, "run_times": ["a search for a fragment's poses with the learned potential PET-MAD (81 atoms): 624 s on 16 vCPUs (AMD EPYC).", "relaxations with a learned potential, and not DFT (81 atoms): 33 s on one shared H100.", "rev-vdW-DF2 relaxation of a slab, 3 runs (72 to 81 atoms): 31 to 176 s each on 16 vCPUs (AMD EPYC).", "rev-vdW-DF2 single point on a slab, with a search for lower electronic states, 3 runs (72 to 81 atoms): 17 to 243 s each on 16 vCPUs (AMD EPYC, Intel Xeon).", "r²SCAN+rVV10 single point on a slab, with a search for lower electronic states, 2 runs (72 to 81 atoms): 97 to 138 s each on 16 vCPUs (AMD EPYC, Intel Xeon).", "optB88-vdW single point on a slab, with a search for lower electronic states, 2 runs (72 to 81 atoms): 41 to 51 s each on 16 vCPUs (AMD EPYC, Intel Xeon).", "RPBE single point on a slab, with a search for lower electronic states, 2 runs (72 to 81 atoms): 23 to 38 s each on 16 vCPUs (AMD EPYC, Intel Xeon).", "rev-vdW-DF2 force constants of an adsorbate by finite differences in the DFT code, 2 runs (81 atoms): 401 to 500 s each on 16 vCPUs (AMD EPYC, Intel Xeon)."]}